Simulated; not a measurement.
{"formula": "Dy2OS2", "space_group": "P2_1/c", "property": "point defect", "of": {"defect": "interstitial O"}, "method": {"name": "DD-RSH-CAM supercell at one k-point, with the atoms held where r²SCAN left them after a search in PBEsol, and corrected for its size", "program": "VASP 6.6.1, with our DFT code for the band gap and the permittivities, and pydefect 0.10.1 for the correction"}, "notes": ["Charges from +2 to −2 were calculated, in a supercell of 60 atoms whose images lie 9.7 Å apart. There, at one mean-value k-point, away from Γ, VASP relaxed 16 defect structures with PBEsol, and then, with r²SCAN, the best at each charge that the defect held. A relaxation stops, often at its first step in the second functional, once it is predicted to gain under 4 meV more in the first or 8 meV in the second, and that gain is counted. One that runs out of steps may have up to 50 meV left. The size correction (after Kumagai and Oba) uses a static permittivity of 15.8 to 16.8 by axis.", "Only its likeliest places were calculated, so a lower one may have been missed. Only the nearest neighbours are listed, so longer bonds may be left out.", "In our tests on nine oxides of Zn, Cd or main-group metals, DD-RSH-CAM's gap was always wider than the measured one, by 0.7 eV on average. So this gap may be too wide, and levels may lie nearer one edge or both than is given.", "The remaining notes are on the crystal's structure and ground state.", "Dy is calculated as trivalent, with its 4f electrons held in the core, so their moment and levels are left out. Its PAW file is pslibrary's, regenerated with an added f projector that was set by agreement with VASP.", "The gap in r²SCAN is usually too narrow, but the 4f levels that are left out, above all Pr's and Tb's, can really lie inside a wide gap, and make the real one narrower still."], "caution": "Some of these results are doubtful; see the notes after them.", "values": {"host_band_gap_eV": 3.96, "stable_charges": [2, 0, -2], "transition_levels": [{"charges": "+2/0", "above_valence_band_eV": 0.83, "below_conduction_band_eV": 3.13}, {"charges": "0/-2", "above_valence_band_eV": 2.07, "below_conduction_band_eV": 1.88}]}, "structure": {"cell": {"a": 8.256, "b": 6.879, "c": 6.849, "beta": 99.44}, "sites": [["Dy", "4e", 0.0763, 0.1434, 0.3218], ["Dy", "4e", 0.3613, 0.5539, 0.2497], ["O", "4e", 0.1166, 0.0871, 0.6498], ["S", "4e", 0.1801, 0.6344, 0.5754], ["S", "4e", 0.4236, 0.2229, 0.4697]], "relaxed_in": "r²SCAN", "starting_structure": "a measured one from the Crystallography Open Database"}, "ground_state": {"method": "r²SCAN", "program": "our DFT code", "energy_above_hull_meV_per_atom": 9, "magnetic_order_without_4f_moments": "none"}, "notes_on_the_results": {"notes": ["VASP then ran DD-RSH-CAM on six of the defect's structures and on the perfect cell, with the atoms held. Those are the states that were stable in r²SCAN or might become so, and the hybrid hasn't tested any other charge. The valence-band top is the perfect cell's highest level, moved by r²SCAN's step from its k-point to the true top, and the gap of 4.0 eV is DD-RSH-CAM's by our DFT code. The 4f electrons of Dy are held in the core, so any band edge, level or trapping that they would bring is left out. DD-RSH-CAM's share of exact exchange falls from 100% at short range to 17% at long range, which is the inverse of the crystal's electronic permittivity, and is half way between at 0.4 Å.", "As the Fermi level rises through the gap, the defect's charge goes from +2 to 0, then −2. (+2/0) lies 0.83 eV above the valence-band top and 3.13 eV below the conduction-band bottom. It takes more than one electron at once (negative U), and there the charge +1 lies 0.35 eV higher. (0/−2) lies 2.07 eV above the valence-band top and 1.88 eV below the conduction-band bottom. It takes more than one electron at once (negative U), and there the charge −1 lies 0.67 eV higher.", "Counting from the valence-band top, the study from r²SCAN's energies, in HSE06's gap of 3.5 eV, has (+2/0) at 0.45 eV; (0/−2) at 1.70 eV. That puts (+2/0) 3.09 eV and (0/−2) 1.84 eV below HSE06's conduction-band bottom.", "At a charge of −2, it has 3 Dy at 2.13 to 2.23 Å. At a charge of 0, it has 1 S at 1.73 Å, and one S atom has moved 1.0 Å away from it. At a charge of +2, it has 1 S at 1.69 Å, and 2 S atoms have moved 0.6 to 0.7 Å off their sites.", "At a charge of +1, DD-RSH-CAM leaves a force of 1.7 eV/Å, net of any in the perfect cell, on an atom of a localised state that misses being stable by 0.35 eV, so that state might gain up to some tenths of an eV by relaxing."], "on_the_method": {"known_error": "This sort of defect wasn't checked systematically, but donors' levels deeper than 0.1 eV were 0.4 eV from measured ones on average, and anion vacancies' 0.2 eV."}}, "run_times": {"this_property": ["Our DFT code, r²SCAN DFPT permittivity and Born charges with their ground state (20 atoms, 30 k-points, 288-point k-mesh for the field's response in a reduced basis): 7.2 min on 16 vCPUs (AMD EPYC).", "Our DFT code, RPA@r²SCAN dielectric matrix at one q-point with its ground state (20 atoms, 2 k-points, 1,601 empty bands, 150 eV screening cutoff): 56 s on 16 vCPUs (AMD EPYC).", "Our DFT code, DD-RSH-CAM single point (20 atoms, 30 k-points): 2.6 min on 16 vCPUs (AMD EPYC).", "Our DFT code, DD-RSH-CAM's screened stand-in single point with band energies (20 atoms, 30 k-points, bands at 1 k-point): 3.1 min on 16 vCPUs (AMD EPYC).", "Our DFT code, r²SCAN single point (20 atoms, 30 k-points): 12 s on 4 vCPUs (AMD EPYC).", "Our DFT code, HSE06 single point with band energies (20 atoms, 30 k-points, bands at 1 k-point): 2.5 min on 16 vCPUs (AMD EPYC).", "Our DFT code, r²SCAN single point with band energies (20 atoms, 54 k-points, bands at 4 k-points): 19 s on 4 vCPUs (AMD EPYC).", "Our DFT code, r²SCAN DFPT Γ-point phonons, permittivity and Born charges with their ground state (20 atoms, 30 k-points, 288-point k-mesh for the field's response in a reduced basis): 11 min on 16 vCPUs (AMD EPYC).", "pydefect, finite-size charge corrections, 25 runs: 1 to 6 s each on 4 vCPUs, summing to 67 s.", "Its runs, timed or not, include those on the perfect crystal, and the semilocal search for the defect's structures."]}}